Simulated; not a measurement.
{"formula": "RuIr3Si2", "space_group": "Pmc2_1", "property": "relaxed structure and formation energy", "method": {"name": "r²SCAN", "program": "our DFT code", "known_error": "On alloys and other crystals with few anions or none in our tests, it missed measured formation enthalpies by 0.05 eV per atom and volumes by 1.5% on average. Its competing phases and elements may have used any of our builds. Put on one zero, their energies agreed within 0.13 meV per atom in nine of ten, but about one magnetic run in fifty ended in another state."}, "notes": ["A learned potential took the relaxation's first steps, and DFT finished it. No distortion of lower symmetry was looked for, except any that an order of spins or orbitals brings, so the crystal may be unstable against one.", "The values with spin–orbit coupling rest on a further run, with no atom moved. All the others leave it out. In our tests on six compounds, our DFT code and VASP differed by 0.01 eV per atom on average in the coupling's effect on the formation energy.", "The hull is built from a list of measured and predicted phases of these elements, in the same method. Most of those were relaxed by a learned potential and then loosely by DFT, which in a few left the potential's cell as it was.", "In our tests the cohesive energies of 22 transition metals missed by 0.4 eV per atom on average, and a compound carries its elements' errors in proportion.", "The states at the Fermi level are averaged over about 0.1 eV.", "A label such as Ir1 counts that element's sites, in the structure's order.", "The formation energy is relative to hcp Ru, fcc Ir and diamond Si.", "Our list of phases has no other structure of this formula, so none was compared."], "values": {"formation_energy_eV_per_atom": -0.499, "energy_above_hull_meV_per_atom": 67, "cohesive_energy_eV_per_atom": 6.67, "band_gap_eV": 0.0, "states_at_fermi_level_per_eV_per_atom": 0.4, "unenhanced_sommerfeld_coefficient_mJ_per_K2_per_mol_of_atoms": 0.94, "density_g_per_cm3": 15.25, "volume_Å3_per_atom": 13.32, "magnetic_order": "none", "formation_energy_with_spin_orbit_eV_per_atom": -0.479, "band_gap_with_spin_orbit_eV": 0.0, "states_at_fermi_level_with_spin_orbit_per_eV_per_atom": 0.4, "dimensions_of_bonding": 3, "is_polar": true, "nearest_neighbours_Å": {"Ir–Si": 2.4, "Ru–Si": 2.46}, "neighbours": {"Ru": "5 Si (2 at 2.46, 1 at 2.47 and 2 at 2.82 Å), 2 Ru at 2.75 Å and 6 Ir at 2.79 to 2.90 Å", "Ir1": "5 Si (4 at 2.44 to 2.51 and 1 at 2.89 Å), 6 Ir (2 at 2.77, 2 at 2.79 and 2 at 2.86 Å) and 2 Ru at 2.84 and 2.90 Å", "Ir2": "5 Si (4 at 2.40 to 2.46 and 1 at 2.95 Å), 4 Ru (2 at 2.79 and 2 at 2.80 Å) and 4 Ir (1 at 2.82, 2 at 2.86 and 1 at 2.88 Å)", "Ir3": "5 Si (2 at 2.47, 1 at 2.56 and 2 at 2.89 Å) and 8 Ir at 2.75 to 2.88 Å", "Si1": "9 Ir (6 at 2.44 to 2.49 and 3 at 2.89 Å) and 1 Ru at 2.47 Å", "Si2": "6 Ir (5 at 2.40 to 2.56 and 1 at 2.95 Å) and 4 Ru (2 at 2.46 and 2 at 2.82 Å)"}, "shortest_distances_of_other_pairs_Å": {"Si–Si": 3.37}, "lowest_mixture_of_other_formulas": [{"formula": "Ir3Si2", "space_group": "P-3m1", "share_of_atoms": 0.833, "formation_energy_eV_per_atom": -0.68, "structure_is_by_analogy": true}, {"formula": "Ru", "share_of_atoms": 0.167}], "energy_above_that_mixture_meV_per_atom": 67}, "structure": {"cell": {"a": 3.982, "b": 7.557, "c": 5.313}, "sites": [["Ru", "2a", 0, 0.0463, 0], ["Ir", "2a", 0, 0.3249, 0.3586], ["Ir", "2b", 0.5, 0.1794, 0.6844], ["Ir", "2b", 0.5, 0.4523, 0.045], ["Si", "2a", 0, 0.3466, 0.8159], ["Si", "2b", 0.5, 0.1415, 0.2364]], "relaxed_in": "r²SCAN", "before_relaxation": {"source": "a calculated one from the Alexandria database", "space_group": "Pmc2_1", "cell": {"a": 4.019, "b": 7.615, "c": 5.349}, "sites": [["Ru", "2a", 0, 0.047, 0], ["Ir", "2a", 0, 0.326, 0.3579], ["Ir", "2b", 0.5, 0.1787, 0.6824], ["Ir", "2b", 0.5, 0.4524, 0.0434], ["Si", "2a", 0, 0.3464, 0.8151], ["Si", "2b", 0.5, 0.1419, 0.2343]]}}, "notes_on_the_results": {"notes": ["No lower state came from starting with parallel or opposed spins."]}, "run_times": {"relaxation_and_ground_state": ["The learned potential PET-MAD, first guess at the structure, which DFT may not use (12 atoms): 15 s on 4 vCPUs (AMD EPYC).", "Our DFT code, r²SCAN single point, 10 runs (12 atoms): from 12 s (224 k-points, light settings) to 31 s (210 k-points, spin-polarised, light settings) on 4 vCPUs (AMD EPYC), summing to 3.5 min.", "Our DFT code, r²SCAN single point, 5 runs (spin-polarised, light settings): from 13 s (12 atoms, 210 k-points) to 38 s (24 atoms, 128 k-points) on 16 vCPUs (AMD EPYC), summing to 2.0 min.", "Our DFT code, r²SCAN relaxation (12 atoms, 240 k-points, 6 steps): 16 s on 16 vCPUs (AMD EPYC).", "Our DFT code, r²SCAN single point with band energies (12 atoms, 280 k-points, bands at 250 k-points): 21 s on 16 vCPUs (AMD EPYC).", "Our DFT code, r²SCAN single point with density of states (12 atoms, 120 k-points, 960-point k-mesh for the density of states): 12 s on 16 vCPUs (AMD EPYC).", "Our DFT code, r²SCAN+SOC single point with density of states (12 atoms, 120 k-points, 960-point k-mesh for the density of states): 42 s on 16 vCPUs (AMD EPYC).", "Together these used 72 vCPU-minutes."]}}